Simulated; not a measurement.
{"conductor": "TiAl (L10)", "space_group": "P4/mmm (123)", "shape": "a free-standing wire along [110]", "atoms_in_the_bare_cut's_repeat": "Al4Ti4", "nominal_diameter_nm_at_r²SCAN's_lattice": 0.76, "series": ["The wires of TiAl (L10) along [110]", "Conductors' bare wires of about 0.8 nm in diameter"], "about": "The ballistic conductance counts the channels that are open along the current, with the atoms at rest. It's the most that this perfect periodic structure could pass, with ideal contacts, and isn't a resistivity: a real line conducts far less once it's longer than a mean free path, and roughness can scatter its surface's states most.", "method": "Plane-wave PAW DFT in VASP, in r²SCAN, PBEsol and RPBE, at 450 eV, with the datasets Al and Ti_pv, about 11 Å of vacuum and no dipole correction. The structure is r²SCAN's, and in PBEsol and RPBE it's scaled evenly to that method's own bulk volume, without being relaxed again. The self-consistent run, which gives the work function, has a Gaussian smearing of 0.06 eV, and k-points that span 60 Å or more. In its fixed potential we took the bands and their slopes at 99 k-points in r²SCAN, on a mesh that is 5 times as fine near the Fermi level. Our own script then continued each level linearly across its cell of that mesh, found the chemical potential at 300 K, and averaged the number of open channels over the electrons' energies. The bulk's values are calculated likewise, along the same direction. The nominal diameter and cross-section are those of a cylinder that holds the conductor's atoms at the bulk's mean volume for an atom. The excess energy is at 0 K, over as much of the bulk crystal as its atoms make. 1 fΩ m² is 10⁻¹⁵ Ω m², and one quantum is 77.5 µS.", "structure_found_by": "Of the round cuts of about this diameter through the crystal, we took the one that breaks the fewest bonds for its girth and keeps near the formula, by a count of bonds and not by DFT. It keeps r²SCAN's bulk lattice along its axis, in the shortest repeat. PBEsol relaxed all its atoms, both as cut and from a shaken start with no symmetry. The shaken one ended no lower, to within 5 meV, so r²SCAN then relaxed the other. Longer repeats and other packings weren't searched, so it needn't be the lowest form, and a real wire might reconstruct or break up. r²SCAN's relaxation has 0.1 eV of smearing, and k-points that span 80 Å or more. With those it also tried a start with parallel moments and one with mixed signs. The cell is 0.667 eV lower with moments, so it was relaxed again with them, and the other methods start from those. Each method's final run also started from larger moments, whose state is taken, with no further relaxation, if it's over 3 meV lower. r²SCAN was also searched again with its final run's settings, from parallel and mixed moments, and the lowest settled state is taken if it's over 3 meV lower, in that method alone and with no further relaxation. Another magnetic order may be lower still.", "tests": "Our sums gave free electrons' exact conductance within 1% in one, two and three dimensions, but they can miscount at a node or a small gap, usually upwards, unless the mesh there is very fine. Several metals' bulk conductances are within about 1% of those that a second code, our DFT code, gave by another method, and CoSi's and CuAl2's within 3%. A finer mesh moved most tested bulks' by at most about 1%. In six wires, of Cu, Ru, Mo, NiAl, CoSi and NbAs, a cutoff of 600 eV, 5 Å more vacuum or denser k-points in the self-consistent run moved r²SCAN's conductance by at most 1.3%, its excess energy by 0.2% and its work function by 0.09 eV (2%). Two other settings matter more. ", "lab_check": "The conductance hasn't been checked against measurements. The work functions missed our check, on 24 clean faces of ten elements, in films of 1.5 nm or more, against Derry, Kern and Worth's recommended values (as arXiv:1902.07811 quotes them). On average r²SCAN's were 0.28 eV (5.9%) off, PBEsol's 0.20 eV (4.2%) and RPBE's 0.41 eV (8.7%), mostly too low, where our mark was 5%. Their changes between faces were 38 to 43% off, against a mark of 35%, though about 89% had the right sign.", "doubts": ["Its planes and directions are indexed in the four-atom, face-centred cell.", "Some of these results are doubtful; see the notes after them."], "results": {"r²SCAN": {"ballistic_conductance_along": {"[110]": {"in_quanta_of_2e2_over_h": 2.75, "per_area_of_the_cross_section_per_fOhm_m2": 0.466, "the_bulk's_per_fOhm_m2": 0.841, "over_the_bulk's": 0.554, "quanta_with_the_chemical_potential_shifted_by_eV": {"-0.2": 4.86, "-0.1": 3.46, "+0.1": 2.6, "+0.2": 3.11}, "percent_in_the_up_spin": 63, "conductivity_over_the_bulk's_if_all_states_had_one_lifetime": 0.634}}, "density_of_states_at_the_chemical_potential_per_eV_and_atom_of_the_conductor": 0.453, "the_bulk's_density_of_states": 0.778, "work_function_eV": 4.09, "excess_energy_eV_per_atom": 1.077, "excess_energy_per_nominal_surface_J_m2": 2.05, "moments_in_the_atoms'_spheres_muB": {"least": -0.04, "most": 1.29, "sum": 4.45}}, "PBEsol": {"lengths_scaled_by": 0.9942, "ballistic_conductance_along": {"[110]": {"in_quanta_of_2e2_over_h": 4.95, "per_area_of_the_cross_section_per_fOhm_m2": 0.849, "the_bulk's_per_fOhm_m2": 0.887, "over_the_bulk's": 0.957, "quanta_with_the_chemical_potential_shifted_by_eV": {"-0.2": 5.26, "-0.1": 5.25, "+0.1": 5.09, "+0.2": 5.53}, "percent_in_the_up_spin": 53, "conductivity_over_the_bulk's_if_all_states_had_one_lifetime": 0.728}}, "density_of_states_at_the_chemical_potential_per_eV_and_atom_of_the_conductor": 1.12, "the_bulk's_density_of_states": 0.891, "work_function_eV": 4.11, "excess_energy_eV_per_atom": 1.154, "excess_energy_per_nominal_surface_J_m2": 2.22, "moments_in_the_atoms'_spheres_muB": {"least": -0.02, "most": 0.71, "sum": 2.83}}, "RPBE": {"lengths_scaled_by": 1.0112, "ballistic_conductance_along": {"[110]": {"in_quanta_of_2e2_over_h": 5.19, "per_area_of_the_cross_section_per_fOhm_m2": 0.86, "the_bulk's_per_fOhm_m2": 0.842, "over_the_bulk's": 1.02, "quanta_with_the_chemical_potential_shifted_by_eV": {"-0.2": 3.64, "-0.1": 4.77, "+0.1": 4.05, "+0.2": 3.08}, "percent_in_the_up_spin": 66, "conductivity_over_the_bulk's_if_all_states_had_one_lifetime": 0.846}}, "density_of_states_at_the_chemical_potential_per_eV_and_atom_of_the_conductor": 1.2, "the_bulk's_density_of_states": 0.905, "work_function_eV": 3.96, "excess_energy_eV_per_atom": 0.986, "excess_energy_per_nominal_surface_J_m2": 1.83, "moments_in_the_atoms'_spheres_muB": {"least": -0.03, "most": 1.03, "sum": 3.69}}}, "agreement_on_the_conductance_per_area": {"[110]": {"range_across_methods_as_percent_of_their_mean": 54, "it_is": "within 3% of the bulk's in at least one method"}}, "inside_the_wire": {"about": "In r²SCAN. The shares of the conductance along [110] weigh each state by its projections on the atoms' spheres, which favour d orbitals.", "a_bond_joins_atoms_of_the_ideal_cut_within_A": 3.37, "percent_of_the_bulk's_bonds_lost": 33, "mean_change_in_a_bond's_length_percent": -1.9, "widest_distance_across_between_nuclei_A": 6.0, "percent_of_atoms_that_lost_a_bond": 88, "percent_of_the_conductance_on_those": 98}, "structure_in_r²SCAN": {"repeat_A": [[2.8119, 0.0, 0.0]], "currents'_directions": {"[110]": [1.0, 0.0, 0.0]}, "atoms_A": [["Al", 0.0, 4.525, 7.348], ["Ti", 1.406, 5.902, 9.313], ["Ti", 1.406, 3.148, 9.313], ["Ti", 1.406, 5.876, 5.403], ["Ti", 1.406, 3.174, 5.403], ["Al", 0.0, 7.265, 7.324], ["Al", 0.0, 1.785, 7.323], ["Al", 0.0, 4.525, 11.273]], "their_moments_muB": [-0.04, 0.97, 0.97, 1.29, 1.29, -0.01, -0.01, 0.02]}, "notes_on_the_results": {"doubts": ["It has moments in r²SCAN, unlike the bulk in these runs. r²SCAN tends to overestimate a metal's moments, so they may be too large or spurious."]}, "run_times": ["r²SCAN relaxation of a bulk crystal, in VASP (2 atoms): 24 s on 16 vCPUs (AMD EPYC).", "r²SCAN bands of a bulk crystal, in VASP (2 atoms): 629 s on 16 vCPUs (Intel Xeon).", "PBEsol relaxation of a bulk crystal, in VASP, 2 runs (2 atoms): 21 to 22 s each on 16 vCPUs (AMD EPYC).", "PBEsol bands of a bulk crystal, in VASP (2 atoms): 284 s on 16 vCPUs (AMD EPYC).", "RPBE relaxation of a bulk crystal, in VASP, 2 runs (2 atoms): 9 to 23 s each on 16 vCPUs (AMD EPYC).", "RPBE bands of a bulk crystal, in VASP (2 atoms): 62 s on 16 vCPUs (AMD EPYC).", "PBEsol relaxation of a wire, in VASP, 2 runs (8 atoms): 67 to 74 s each on 16 vCPUs (AMD EPYC).", "r²SCAN relaxation of a wire, in VASP, 2 runs (8 atoms): 364 to 827 s each on 16 vCPUs (AMD EPYC).", "r²SCAN single point of a wire, in VASP, 5 runs (8 atoms): 189 to 615 s each on 16 vCPUs (AMD EPYC, Intel Xeon).", "r²SCAN bands of a wire, in VASP (8 atoms): 1,374 s on 16 vCPUs (Intel Xeon).", "r²SCAN single point of a bulk crystal, in VASP (2 atoms): 64 s on 16 vCPUs (AMD EPYC).", "PBEsol bands of a wire, in VASP (8 atoms): 492 s on 16 vCPUs (AMD EPYC).", "PBEsol single point of a wire, in VASP (8 atoms): 168 s on 16 vCPUs (AMD EPYC).", "PBEsol single point of a bulk crystal, in VASP (2 atoms): 41 s on 16 vCPUs (AMD EPYC).", "RPBE bands of a wire, in VASP (8 atoms): 548 s on 16 vCPUs (AMD EPYC).", "RPBE single point of a wire, in VASP (8 atoms): 184 s on 16 vCPUs (AMD EPYC).", "RPBE single point of a bulk crystal, in VASP (2 atoms): 54 s on 16 vCPUs (AMD EPYC)."]}